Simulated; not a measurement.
{"formula": "ScFe4B4", "space_group": "P2_1/m", "property": "Bader charges", "method": {"name": "r²SCAN, with Bader's analysis of the density", "program": "our DFT code", "known_error": "In our tests on over 100 crystals, our DFT code's and VASP's mean charges of an element differed by 0.01 e in the median, and by about 0.3 e at most, in perchlorates, where our DFT code's match a calculation with all the electrons."}, "notes": ["Sites are numbered by element in the order of the structure's list, and are given only where an element's atoms differ by 0.05 e or more.", "A Bader charge is not an oxidation state: in a salt it's usually smaller, and in an alloy it also counts how the atoms share the space.", "Our own script averages the atoms' charges, and gives any maximum of the density on a bond between two like atoms of a non-metal or metalloid to those atoms.", "Electrons between the atoms, as in an electride, count as an atom's unless the density has a maximum there.", "The remaining notes are on the crystal's structure and ground state.", "r²SCAN puts the magnetic metals Cr, Fe and Co too low in energy beside many of their compounds, so one that has been made can seem unstable, most of all where that element is among its competing phases.", "r²SCAN can give a metal moments that are too large, or that the real one lacks, and can choose the wrong order."], "caution": "The crystal's structure or ground state is in some doubt; see the notes after the results.", "values": {"mean_charges_e": {"Sc": 1.65, "Fe": 0.22, "B": -0.64}, "charges_of_unlike_sites_e": {"Fe1": 0.2, "Fe2": 0.15, "Fe3": 0.28, "B1": -0.67, "B2": -0.66, "B3": -0.61}, "mean_basin_volumes_Å3": {"Sc": 9.6, "Fe": 10.2, "B": 8.7}}, "structure": {"cell": {"a": 5.08, "b": 4.81, "c": 6.98, "beta": 91.1}, "sites": [["Sc", "2e", 0.2103, 0.25, 0.2628], ["Fe", "2e", 0.0021, 0.25, 0.638], ["Fe", "2e", 0.4972, 0.25, 0.599], ["Fe", "4f", 0.3024, 0.0002, 0.8909], ["B", "2e", 0.65, 0.25, 0.8559], ["B", "2e", 0.9676, 0.25, 0.9371], ["B", "4f", 0.245, 0.5717, 0.588]], "relaxed_in": "r²SCAN", "starting_structure": "a calculated one from the Alexandria database"}, "ground_state": {"method": "r²SCAN", "program": "our DFT code", "energy_above_hull_meV_per_atom": 162, "magnetic_order": "ferrimagnetic"}, "notes_on_the_results": {"notes": ["The remaining notes are on the crystal's structure and ground state.", "The crystal's relaxation moved far from the starting structure.", "The crystal's relaxation began in space group P4_2/nmc with 18 atoms in the primitive cell, and didn't keep that symmetry.", "Another structure of this formula, one from Alexandria in space group P4_2/n, lies 31 meV per atom below the crystal.", "Against the structure on which the magnetic orders were first compared, the lowest one's relaxation strains the crystal by up to 2.9% and shifts atoms by up to 0.48 Å."]}, "run_times": {"this_property": ["Our DFT code, r²SCAN single point with Bader charges (18 atoms, 490 k-points, spin-polarised): 1.9 min on 16 vCPUs (Intel Xeon)."]}}